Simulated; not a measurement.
{"formula": "BS2F3", "space_group": "C2/c", "property": "Seebeck coefficient against doping and temperature", "of": {"carriers": "holes"}, "method": {"name": "Boltzmann equation at a constant relaxation time, on r²SCAN's bands with spin–orbit coupling and without rVV10", "program": "The DFT code and BoltzTraP2 26.3.1", "known_error": "In our only tests with gaps over 1 eV in r²SCAN, on three oxides and TiCoSb, whose gaps reach 2.2 eV, it fell short of all 14 measured coefficients, typically by a third."}, "notes": ["BoltzTraP2 interpolated the bands from 427 k-points that symmetry leaves distinct, and misses further points near the edges by about 1 meV.", "Each mass is that of one parabolic band with as many holes and the same conductivity or Seebeck coefficient.", "While one sign of carrier conducts, the coefficient depends on how the relaxation time changes with energy, and not on its length. The second set of values has scattering in proportion to the density of states, which in doped crystals missed measurements by more, nearly always falling short, and sometimes had the wrong sign.", "Doping only moves the Fermi level in the static crystal's bands, which is crude at 10²¹ per cm³. Phonon drag and polarons are left out, and whether the crystal can be so doped or so heated isn't calculated.", "The remaining notes are on the crystal's structure and ground state.", "The gap of a halide in r²SCAN+rVV10 is typically 25 to 35% too narrow, by our tests."], "caution": "Some of these results are doubtful; see the notes after them.", "structure": {"cell": {"a": 8.245, "b": 9.477, "c": 5.752, "beta": 104.52}, "sites": [["B", "4e", 0, 0.0995, 0.25], ["S", "8f", 0.0636, 0.4195, 0.9196], ["F", "4e", 0, 0.9595, 0.25], ["F", "8f", 0.1411, 0.1671, 0.332]], "relaxed_in": "r²SCAN+rVV10", "starting_structure": "a calculated one from the Alexandria database"}, "values": {"net_doping_per_cm3": [1e+18, 1e+19, 1e+20, 1e+21], "seebeck_coefficient_microvolt_per_K": {"300 K": [682, 484, 289, 109], "600 K": [756, 558, 360, 167], "900 K": [791, 593, 394, 197]}, "seebeck_coefficient_with_scattering_by_density_of_states_microvolt_per_K": {"300 K": [627, 430, 243, 93], "600 K": [733, 535, 339, 159], "900 K": [788, 590, 392, 204]}, "seebeck_coefficient_by_axis_microvolt_per_K": {"best conducting": {"300 K": [685, 487, 292, 110], "600 K": [758, 559, 362, 168], "900 K": [792, 594, 396, 198]}, "second": {"300 K": [620, 422, 226, 57], "600 K": [699, 500, 304, 122], "900 K": [735, 537, 339, 143]}, "third": {"300 K": [621, 423, 228, 78], "600 K": [717, 518, 322, 146], "900 K": [754, 556, 358, 163]}}, "conductivity_over_relaxation_time_1e18_per_ohm_m_s": {"300 K": [0.02, 0.2, 2.0, 19], "600 K": [0.019, 0.19, 1.9, 18], "900 K": [0.018, 0.18, 1.8, 17]}, "conductivity_over_relaxation_time_by_axis_1e18_per_ohm_m_s": {"best conducting": {"300 K": [0.058, 0.57, 5.7, 55], "600 K": [0.054, 0.54, 5.4, 53], "900 K": [0.052, 0.52, 5.2, 51]}, "second": {"300 K": [0.0016, 0.016, 0.15, 0.76], "600 K": [0.00093, 0.0092, 0.089, 0.66], "900 K": [0.00068, 0.0068, 0.066, 0.55]}, "third": {"300 K": [0.0012, 0.012, 0.11, 0.57], "600 K": [0.00073, 0.0072, 0.07, 0.57], "900 K": [0.00058, 0.0058, 0.057, 0.51]}}, "fermi_level_below_the_valence_band_top_eV": {"300 K": [-0.14, -0.08, -0.01, 0.08], "600 K": [-0.33, -0.21, -0.09, 0.05], "900 K": [-0.54, -0.36, -0.18, 0.02]}, "conductivity_mass_in_electron_masses": {"300 K": [1.4, 1.4, 1.4, 1.5], "600 K": [1.5, 1.5, 1.5, 1.6], "900 K": [1.6, 1.6, 1.6, 1.6]}, "seebeck_mass_in_electron_masses": {"300 K": [4.3, 4.3, 4.3, 4.0], "600 K": [3.8, 3.8, 3.8, 3.6], "900 K": [3.3, 3.3, 3.3, 3.1]}, "highest_power_factor_over_relaxation_time_1e10_W_per_m_K2_s": {"300 K": 25, "600 K": 50, "900 K": 67}, "doping_at_that_power_factor_per_cm3": {"300 K": 5e+20, "600 K": 1e+21, "900 K": 1e+21}, "seebeck_coefficient_at_that_power_factor_microvolt_per_K": {"300 K": 157, "600 K": 167, "900 K": 197}, "gap_of_these_bands_eV": 2.56}, "ground_state": {"method": "r²SCAN+rVV10", "program": "dft", "energy_above_hull_meV_per_atom": 57, "magnetic_order": "none"}, "notes_on_the_results": {"notes": ["The bands have a gap of 2.56 eV, against a gap of 2.56 eV without spin–orbit coupling.", "Within 0.3 eV of their top, the valence bands have maxima at the zone-boundary point k = (0, 1, 0) (one valley) and at Γ (one valley, 0.12 eV lower). Here k is in the reciprocal axes of the conventional cell. Valleys with a barrier of under 15 meV between them count as one.", "The values without an axis are for grains of all orientations side by side. In so low a symmetry the axes are the conductivity's principal ones, which are found anew at each doping and temperature. It can conduct under 5% as well along the second and along the third as it does at best, so the coefficient there is of little use.", "The highest power factor is sought among the dopings of 10¹⁷ to 10²¹ per cm³ that give the coefficient the carriers' own sign, and leave the Fermi level within 0.5 eV of the gap. At 600 and 900 K it is still rising at one of those limits.", "The remaining notes are on the crystal's structure and ground state.", "The crystal's relaxation moved far from the starting structure."]}, "run_times": {"this_property": ["r²SCAN single point, 2 runs (12 atoms): 6 s (40 k-points) and 13 s (200 k-points) on 4 vCPUs (AMD EPYC).", "r²SCAN single point with band energies (12 atoms, 40 k-points, bands at 91 k-points): 6 s on 16 vCPUs (AMD EPYC).", "r²SCAN single point with band energies (12 atoms, 40 k-points, bands at 5 k-points): 6 s on 4 vCPUs (AMD EPYC).", "r²SCAN+SOC single point with band energies, 3 runs (12 atoms, 40 k-points): from 6 s (bands at 63 k-points) to 57 s (bands at 224 k-points) on 16 vCPUs, summing to 76 s.", "BoltzTraP2, band interpolation and Boltzmann transport (12 atoms, 5 bands, 427 irreducible k-points): 3 s on 4 vCPUs (AMD EPYC).", "BoltzTraP2, band interpolation and search for valleys (12 atoms, 5 bands, 427 irreducible k-points): 2 s on 4 vCPUs (AMD EPYC).", "Together these used 24 vCPU-minutes."]}}